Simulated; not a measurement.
{"formula": "Ca3PdIn3Ge2", "space_group": "P-62m", "property": "Bader charges", "method": {"name": "r²SCAN, with Bader's analysis of the density", "program": "our DFT code", "known_error": "In our tests on over 100 crystals, our DFT code's and VASP's mean charges of an element differed by 0.01 e in the median, and by about 0.3 e at most, in perchlorates, where our DFT code's match a calculation with all the electrons."}, "notes": ["A Bader charge is not an oxidation state: in a salt it's usually smaller, and in an alloy it also counts how the atoms share the space.", "Our own script averages the atoms' charges, and gives any maximum of the density on a bond between two like atoms of a non-metal or metalloid to those atoms.", "Electrons between the atoms, as in an electride, count as an atom's unless the density has a maximum there."], "structure": {"cell": {"a": 7.344, "c": 4.429}, "sites": [["Ca", "3f", 0.4176, 0, 0], ["Pd", "1a", 0, 0, 0], ["In", "3g", 0.756, 0, 0.5], ["Ge", "2d", "1/3", "2/3", 0.5]], "relaxed_in": "r²SCAN", "starting_structure": "a calculated one from the Open Quantum Materials Database"}, "values": {"mean_charges_e": {"Ca": 1.37, "Pd": -1.19, "In": -0.02, "Ge": -1.42}, "mean_basin_volumes_Å3": {"Ca": 14.3, "Pd": 25.6, "In": 25.0, "Ge": 31.6}}, "ground_state": {"method": "r²SCAN", "program": "our DFT code", "energy_above_hull_meV_per_atom": 0, "magnetic_order": "none"}, "run_times": {"this_property": ["Our DFT code, r²SCAN single point with Bader charges (9 atoms, 539 k-points): 30 s on 4 vCPUs (AMD EPYC)."]}}